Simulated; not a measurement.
{"material": "4 layers of WS₂, stacked as AbA CaC AbA BaB", "series": ["4 layers of WS₂: the stacking changes"], "method": "Plane-wave PAW DFT in VASP, with static nuclei and a dipole correction, for a free-standing stack. It's relaxed in r²SCAN+rVV10 at 380 eV and 12×12 k-points, and again in each of rev-vdW-DF2, optB86b-vdW and LDA, on that method's own lattice. The lattice is the lone layer's. HSE06-D3(BJ) gives single points on the r²SCAN+rVV10 structures, at 350 eV and 6×6 k-points. Levels are generalised Kohn–Sham ones, on the mesh and the lines of symmetry, or for HSE06 on its mesh and at the main method's edges and valleys. Spin–orbit coupling is left out unless it's named, and starts with spin were tried in r²SCAN+rVV10. Each layer's type of structure is assumed, and it may never have been made in that form. The stacking is chosen, and keeps its threefold symmetry. It needn't be the lowest. The FFT grids are set by hand, so that compared runs share them, and VASP warns wherever one is under its accurate size.", "definitions": "A stacking's letters are its planes' sites from the bottom, with capitals for the anions and a space between layers. Two layers are parallel if the sites run the same way from the first plane of each to its second. The binding energy is against the layers alone on the same lattice, per area of one interface, and a spacing is between the facing planes of atoms. The potential's step is the electrostatic potential in the vacuum above less that below, and so is positive where the dipole points up. An electron's vacuum level is that much higher below than above. The polarisation is the dipole per area, which is ε₀ times the step. The moved electrons are those that cross the middle of a gap as the layers are put together.", "known_errors": ["Against measurements, r²SCAN+rVV10's mean absolute error, as a share of their mean, is 16% for the steps of BN's and four dichalcogenides' parallel stacks of 2 to 6 layers (chiefly Wang et al., arXiv:2108.07659, and Cao et al., arXiv:2407.20303; 14 values, mostly too low; 18% in changes between like cases, with 13 of 16 the right way; mark met); 0.3% for hexagonal layers' lattice constants, against their bulk crystals' (11 values, mostly too high; 2.2% in changes between like cases, with 53 of 53 the right way; mark met); 1.6% for the distances between layers' middles, against their bulk crystals' (13 values, mostly too high; 3.4% in changes between like cases, with 67 of 67 the right way; mark met). The marks are our own, and were set beforehand.", "r²SCAN+rVV10's steps are 10% off measured ones in bilayers and 20% in thicker stacks, for BN and dichalcogenides. It puts MoS₂'s above those of WS₂, MoSe₂ and WSe₂, where the one study of all four puts it lowest.", "The LDA has no long-range dispersion. Its binding energies in an early sample of bilayers differ from r²SCAN+rVV10's by 34% (144 cases, mostly below, and 50% at worst).", "Band edges and gaps weren't checked against measurements. These methods' gaps, HSE06's included, are usually under a free layer's quasiparticle gap."], "layers": [{"layer": "WS₂", "structure": "trigonal prismatic (H)", "r²SCAN+rVV10": {"own_lattice_constant_A": 3.173, "strain_percent": 0.0, "size_of_its_own_step_V": 0.0}}], "each_layer_against_the_one_below": ["parallel", "parallel", "antiparallel"], "lattice_constant_A": {"r²SCAN+rVV10": 3.173, "rev-vdW-DF2": 3.17, "optB86b-vdW": 3.168, "LDA": 3.131}, "binding_energy_meV_per_A2": {"r²SCAN+rVV10": 22.34, "LDA": 12.29}, "spacings_from_the_bottom_A": {"r²SCAN+rVV10": [3.129, 3.121, 3.136], "rev-vdW-DF2": [3.052, 3.05, 3.056], "optB86b-vdW": [3.067, 3.064, 3.073], "LDA": [2.939, 2.942, 2.942]}, "potential's_step_mV": {"r²SCAN+rVV10": -0.9, "rev-vdW-DF2": -0.2, "optB86b-vdW": -0.4, "LDA": 0.7, "HSE06-D3(BJ)": -1.0}, "methods_agree_on_its_sign": "too small to tell", "polarisation_pC_per_m": {"r²SCAN+rVV10": -0.008, "rev-vdW-DF2": -0.002, "optB86b-vdW": -0.004, "LDA": 0.006, "HSE06-D3(BJ)": -0.009}, "rise_of_the_mean_potential_at_the_atoms_from_each_layer_to_the_next_mV": {"r²SCAN+rVV10": [60.6, -54.9, -7.4], "rev-vdW-DF2": [68.4, -60.8, -8.8], "rev-vdW-DF2 with spin–orbit coupling": [67.9, -60.4, -9.1], "optB86b-vdW": [64.0, -57.5, -7.9], "LDA": [90.4, -78.4, -12.9], "HSE06": [54.1, -49.2, -6.6]}, "electrons_moved_up_across_each_gap_1e12_per_cm2": {"r²SCAN+rVV10": [-1.74, 1.72, 0.05]}, "gap_eV": {"r²SCAN+rVV10": 1.3, "rev-vdW-DF2": 1.123, "rev-vdW-DF2 with spin–orbit coupling": 1.004, "optB86b-vdW": 1.152, "LDA": 1.004, "HSE06": 1.72}, "valence_and_conduction_edges_against_the_vacuum_above_eV": {"r²SCAN+rVV10": [-5.37, -4.07], "rev-vdW-DF2": [-5.407, -4.284], "rev-vdW-DF2 with spin–orbit coupling": [-5.401, -4.397], "optB86b-vdW": [-5.374, -4.222], "LDA": [-5.334, -4.33], "HSE06": [-5.574, -3.854]}, "their_places": {"r²SCAN+rVV10": ["Γ, with 10%, 36%, 43% and 12% on the layers from the bottom", "0.53 of the way from Γ to K, with 13%, 40%, 33% and 14% on the layers from the bottom"], "rev-vdW-DF2 with spin–orbit coupling": ["Γ, with 9%, 35%, 43% and 12% on the layers from the bottom", "0.53 of the way from Γ to K, with 17%, 49%, 29% and 5% on the layers from the bottom"], "HSE06": ["Γ, with 10%, 37%, 42% and 12% on the layers from the bottom", "K, with 0%, 100%, 0% and 0% on the layers from the bottom"]}, "r²SCAN+rVV10_structure": {"cell_A": [[2.7482, -1.5867, 0.0], [2.7482, 1.5867, 0.0], [0.0, 0.0, 37.0]], "fractional_positions": {"S": "0.0000 0.0000 0.2040; 0.0000 0.0000 0.2886; 0.6667 0.6667 0.3732; 0.6667 0.6667 0.4578; 0.0000 0.0000 0.5421; 0.0000 0.0000 0.6267; 0.3333 0.3333 0.7115; 0.3333 0.3333 0.7961", "W": "0.3333 0.3333 0.2463; 0.0000 0.0000 0.4155; 0.3333 0.3333 0.5844; 0.0000 0.0000 0.7538"}}, "run_times": ["r²SCAN+rVV10 relaxation in VASP, 3 runs (3 atoms): 62 to 145 s each on 8 vCPUs (AMD EPYC).", "r²SCAN+rVV10 relaxation in VASP (12 atoms): 349 s on 16 vCPUs (Intel Xeon).", "r²SCAN+rVV10 single point and bands in VASP (12 atoms): 245 s on 32 vCPUs (AMD EPYC).", "rev-vdW-DF2 relaxation in VASP, 3 runs (3 to 12 atoms): 58 to 232 s each on 8 vCPUs (AMD EPYC, Intel Xeon).", "rev-vdW-DF2 single point and bands in VASP (12 atoms): 239 s on 16 vCPUs (AMD EPYC).", "rev-vdW-DF2 single point and bands with spin–orbit coupling in VASP (12 atoms): 778 s on 32 vCPUs (AMD EPYC).", "optB86b-vdW relaxation in VASP, 3 runs (3 to 12 atoms): 50 to 341 s each on 8 vCPUs (AMD EPYC).", "optB86b-vdW single point and bands in VASP (12 atoms): 194 s on 16 vCPUs (AMD EPYC).", "LDA relaxation in VASP, 3 runs (3 to 12 atoms): 27 to 291 s each on 8 vCPUs (AMD EPYC, Intel Xeon).", "LDA single point and bands in VASP (12 atoms): 198 s on 16 vCPUs (AMD EPYC).", "r²SCAN+rVV10 single points with spin in VASP (12 atoms): 796 s on 16 vCPUs (AMD EPYC).", "r²SCAN+rVV10 single points of the layers, together and alone, in VASP (12 atoms): 372 s on 16 vCPUs (AMD EPYC).", "HSE06-D3(BJ) single point in VASP (12 atoms): 1,403 s on 32 vCPUs (Intel Xeon)."]}